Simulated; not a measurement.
{"material": "amorphous Si₉₃Sr₇ oxynitride with 90% N", "family": "silicate glasses and oxynitrides", "design": {"base": "Si", "second": "Sr", "second_percent": 7, "third": null, "third_percent": 0, "fourth": null, "fourth_percent": 0, "nitrogen": 90}, "nominal_atomic_percent": {"N": 51.39, "O": 5.71, "Si": 39.9, "Sr": 3.0}, "method": "One cell of this glass, which learned potentials quenched from the melt and DFT then relaxed. One cell's values scatter about the glass's. Springs kept the hot anions from pairing. So fast a quench leaves more disorder than a real glass has, and the composition may really crystallise or unmix. VASP then calculated the cells in r²SCAN+rVV10 at one k-point, without spin. A cell counts as relaxed if no force is over 0.15 eV/Å. A learned potential proposes how the ions follow a strain or a field, and directions in which it slides are pinned. That can leave one cell's modulus a fifth too high. The moduli are Voigt's averages, an upper bound. Neighbours are counted within 1.32 times the cation's usual distance to its three nearest anions, and their means are over the cations. The mean bond length averages each kind of bond's median. The formation energy is from the elements' crystals and molecules, whose runs had their own cutoff and k-meshes, with no correction. The electrons' responses are plain r²SCAN's. The spectrum is of independent electrons on a finer mesh, with the empty bands raised by HSE06's shift. Tauc's line is fitted where α is 30,000 to 200,000 per cm, and no gap is given where it ends well below the cells' lowest transitions. The index is at 633 nm, from ε∞ in a finite field, with that spectrum's dispersion.", "check_against_measurements": {"summary": "Against measurements on dense films and bulk glasses of oxides and oxynitrides, this method's mean error, and its root-mean-square error in a change, were: density 1% low and 5% (45 cases); Young's modulus 18% low and 21% (29 cases); index 1% high and 3% (34 cases); dielectric constant κ 3% low and 37% (76 cases); Tauc gap 13% low and 23% (31 cases, and 1 with no value). Over amorphous materials of all sorts, they were 1% high and 2% for 50 bond lengths, and 1% high and 13% for 53 coordination numbers. No formation energy or thermal conductivity was compared.", "properties": {"density": {"bar": "met", "least_change_taken_as_resolved": "12%"}, "Young's modulus": {"bar": "missed, with an error in a change of 21% (23% among films), against a bar of 11% and 64% for predicting no change", "least_change_taken_as_resolved": "26%"}, "refractive index": {"bar": "missed, with an error in a change of 4.1% among films, against a bar of 3.5% and 19% for predicting no change", "least_change_taken_as_resolved": "7%"}, "dielectric constant κ": {"bar": "missed, with an error in a change of 37% (45% among films), against a bar of 15% and 90% for predicting no change", "least_change_taken_as_resolved": "45%"}, "Tauc gap": {"bar": "missed, with an error in a change of 23%, against a bar of 9% and 39% for predicting no change", "least_change_taken_as_resolved": "26%"}, "mean bond length": {"bar": "missed, with an error in a change of 2.7% among films, against a bar of 2% and 22% for predicting no change", "least_change_taken_as_resolved": "4%"}, "mean coordination number": {"bar": "missed, with an error in a change of 13% (15% among films), against a bar of 10% and 69% for predicting no change", "least_change_taken_as_resolved": "17%"}}}, "atoms_in_the_cell": {"N": 52, "O": 5, "Si": 40, "Sr": 3}, "density_g_per_cm3": 3.135, "youngs_modulus_gpa": 225.145, "mean_coordination": 4.279, "mean_bond_length_angstrom": 1.87, "formation_energy_ev_per_atom": -1.266, "static_dielectric_constant": 8.334, "refractive_index": 1.986, "tauc_gap_ev": 4.378, "bulk_modulus_gpa": 151.051, "shear_modulus_gpa": 89.944, "electronic_dielectric_constant": 3.834, "hse06_gap_between_levels_at_gamma_ev": 3.486, "failures": [], "structure_from_the_learned_potential": {"cubic_cell_side_angstrom": 10.518, "positions_angstrom": {"N": [[7.447, 4.173, 1.759], [0.076, 2.317, 1.006], [5.049, 5.023, 3.601], [8.625, 4.071, 6.969], [8.74, 6.186, 0.338], [3.099, 9.705, 3.088], [8.996, 2.148, 3.226], [10.158, 6.579, 4.944], [1.07, 5.864, 0.8], [3.923, 8.735, 7.473], [7.462, 6.893, 3.269], [0.431, 8.646, 7.146], [4.579, 3.533, 8.147], [0.491, 0.558, 9.097], [6.465, 8.902, 6.671], [2.371, 0.894, 1.108], [6.337, 6.32, 1.168], [9.721, 8.703, 9.751], [10.301, 6.194, 8.436], [7.323, 6.27, 5.936], [1.649, 8.734, 1.296], [8.752, 8.559, 5.322], [4.091, 7.536, 4.907], [1.138, 1.397, 3.54], [9.828, 10.272, 1.853], [0.656, 9.168, 4.112], [8.719, 10.341, 7.651], [1.868, 2.506, 9.815], [3.175, 10.004, 9.846], [7.765, 4.454, 4.166], [2.403, 3.608, 2.173], [9.595, 3.351, 9.116], [2.226, 6.456, 6.833], [10.025, 4.887, 2.697], [9.679, 7.653, 2.047], [4.834, 0.937, 6.931], [6.099, 10.165, 9.085], [1.153, 3.983, 4.747], [3.718, 2.414, 4.557], [6.067, 3.41, 5.918], [6.994, 4.545, 9.29], [3.383, 6.473, 1.238], [4.84, 8.018, 10.086], [7.408, 8.966, 0.935], [2.082, 6.067, 3.466], [5.205, 6.341, 7.507], [7.077, 2.039, 8.187], [7.595, 7.263, 8.618], [1.056, 3.984, 7.307], [3.573, 4.901, 5.545], [2.179, 7.473, 9.297], [5.165, 10.302, 4.605]], "O": [[2.567, 0.204, 5.478], [4.662, 5.327, 9.945], [8.37, 0.6, 10.217], [7.831, 0.554, 5.306], [4.916, 9.961, 1.295]], "Si": [[10.049, 6.071, 1.469], [2.083, 0.726, 9.865], [10.118, 4.544, 7.856], [0.104, 2.183, 9.786], [8.933, 9.723, 0.436], [10.207, 1.386, 2.372], [9.035, 7.114, 9.302], [2.303, 5.334, 1.943], [6.671, 5.316, 2.979], [7.89, 9.744, 6.184], [6.72, 7.23, 7.249], [7.83, 7.439, 1.675], [3.508, 8.561, 9.105], [3.148, 9.933, 1.315], [3.683, 6.003, 4.21], [8.679, 3.754, 2.915], [5.853, 9.311, 0.058], [2.133, 2.854, 3.806], [5.561, 2.448, 7.371], [1.98, 7.305, 0.488], [4.106, 0.878, 5.361], [0.512, 5.418, 4.008], [1.843, 10.392, 4.044], [4.203, 9.066, 4.172], [4.735, 3.822, 4.906], [4.846, 6.582, 0.425], [8.001, 3.419, 8.482], [7.345, 5.118, 0.343], [5.412, 4.916, 8.551], [3.895, 7.147, 6.677], [8.364, 6.965, 4.772], [5.293, 9.843, 7.501], [7.552, 0.515, 8.773], [1.809, 2.453, 1.053], [1.11, 7.216, 7.917], [10.151, 9.701, 8.367], [0.267, 8.888, 2.366], [7.421, 4.548, 5.802], [1.975, 4.775, 6.171], [10.432, 8.283, 5.43]], "Sr": [[9.782, 1.976, 5.714], [7.027, 0.493, 3.097], [2.518, 4.666, 9.178]]}}, "structure_relaxed_by_dft": {"cubic_cell_side_angstrom": 10.515, "positions_angstrom": {"N": [[7.446, 4.177, 1.764], [0.079, 2.31, 1.01], [5.045, 5.03, 3.607], [8.612, 4.076, 6.977], [8.729, 6.193, 0.344], [3.096, 9.723, 3.09], [8.991, 2.139, 3.241], [10.154, 6.579, 4.937], [1.072, 5.866, 0.802], [3.922, 8.725, 7.463], [7.477, 6.89, 3.268], [0.428, 8.639, 7.14], [4.564, 3.533, 8.157], [0.506, 0.557, 9.083], [6.463, 8.895, 6.666], [2.44, 0.922, 1.081], [6.331, 6.323, 1.186], [9.721, 8.703, 9.737], [10.301, 6.189, 8.443], [7.32, 6.271, 5.939], [1.667, 8.739, 1.3], [8.755, 8.559, 5.321], [4.076, 7.534, 4.904], [1.146, 1.394, 3.525], [9.833, 10.268, 1.846], [0.656, 9.169, 4.109], [8.718, 10.339, 7.638], [1.846, 2.509, 9.81], [3.185, 10.008, 9.823], [7.757, 4.45, 4.168], [2.399, 3.607, 2.183], [9.581, 3.34, 9.114], [2.219, 6.44, 6.836], [10.023, 4.877, 2.698], [9.686, 7.654, 2.026], [4.833, 0.936, 6.928], [6.111, 10.156, 9.073], [1.148, 3.969, 4.761], [3.72, 2.417, 4.555], [6.057, 3.416, 5.925], [6.978, 4.539, 9.297], [3.383, 6.471, 1.252], [4.836, 8.013, 10.084], [7.41, 8.966, 0.918], [2.07, 6.053, 3.47], [5.202, 6.332, 7.504], [7.067, 2.039, 8.187], [7.582, 7.254, 8.63], [1.055, 3.968, 7.321], [3.559, 4.894, 5.544], [2.183, 7.465, 9.293], [5.174, 10.287, 4.606]], "O": [[2.586, 0.188, 5.48], [4.656, 5.33, 9.948], [8.393, 0.604, 10.199], [7.813, 0.56, 5.306], [4.923, 9.945, 1.294]], "Si": [[10.045, 6.062, 1.472], [2.106, 0.744, 9.847], [10.112, 4.534, 7.858], [0.092, 2.167, 9.787], [8.939, 9.718, 0.433], [10.199, 1.386, 2.377], [9.031, 7.118, 9.299], [2.302, 5.328, 1.947], [6.666, 5.325, 2.971], [7.882, 9.736, 6.173], [6.721, 7.234, 7.251], [7.837, 7.441, 1.674], [3.508, 8.559, 9.096], [3.159, 9.938, 1.321], [3.67, 6.001, 4.209], [8.672, 3.745, 2.92], [5.857, 9.305, 0.046], [2.135, 2.852, 3.809], [5.546, 2.446, 7.376], [1.983, 7.309, 0.489], [4.121, 0.88, 5.352], [0.507, 5.404, 4.014], [1.842, 10.395, 4.05], [4.193, 9.067, 4.172], [4.728, 3.828, 4.908], [4.84, 6.583, 0.432], [7.988, 3.42, 8.486], [7.335, 5.116, 0.347], [5.405, 4.917, 8.554], [3.895, 7.136, 6.672], [8.364, 6.963, 4.777], [5.287, 9.836, 7.49], [7.557, 0.517, 8.761], [1.814, 2.453, 1.056], [1.108, 7.217, 7.915], [10.155, 9.703, 8.356], [0.272, 8.885, 2.366], [7.415, 4.554, 5.801], [1.969, 4.761, 6.182], [10.433, 8.28, 5.422]], "Sr": [[9.745, 1.972, 5.727], [7.006, 0.491, 3.095], [2.511, 4.674, 9.187]]}}, "run_times": ["melt and quench on the learned potential PET-MAD-S 1.6 (with VASP's single points, to correct its pressure), 6 runs (98 to 100 atoms): 5,324 to 6,811 s each on 4 vCPUs (AMD EPYC, Intel Xeon).", "r²SCAN+rVV10 relaxation in VASP, 6 runs (98 to 100 atoms): 162 to 477 s each on 16 vCPUs (AMD EPYC, Intel Xeon).", "r²SCAN response to a field in VASP, 4 runs (98 to 100 atoms): 480 to 808 s each on 16 vCPUs (AMD EPYC, Intel Xeon).", "r²SCAN+rVV10 force constants in VASP, 4 runs (98 to 100 atoms): 355 to 902 s each on 16 vCPUs (AMD EPYC, Intel Xeon).", "r²SCAN+rVV10 elastic constants in VASP, 6 runs (98 to 100 atoms): 506 to 709 s each on 16 vCPUs (AMD EPYC, Intel Xeon).", "HSE06 levels in VASP, 4 runs (98 to 100 atoms): 111 to 177 s each on 16 vCPUs (AMD EPYC, Intel Xeon).", "r²SCAN optical spectrum in VASP, 4 runs (98 to 100 atoms): 295 to 484 s each on 16 vCPUs (AMD EPYC, Intel Xeon)."]}